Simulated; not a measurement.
{"material": "5 layers of WS₂, stacked as AbA BcB CaC AbA BaB", "series": ["5 layers of WS₂: the stacking changes"], "method": "Plane-wave PAW DFT in VASP, with static nuclei and a dipole correction, for a free-standing stack. It's relaxed in r²SCAN+rVV10 at 380 eV and 12×12 k-points, and again in each of rev-vdW-DF2, optB86b-vdW and LDA, on that method's own lattice. The lattice is the lone layer's. HSE06-D3(BJ) gives single points on the r²SCAN+rVV10 structures, at 350 eV and 6×6 k-points. Levels are generalised Kohn–Sham ones, on the mesh and the lines of symmetry, or for HSE06 on its mesh and at the main method's edges and valleys. Spin–orbit coupling is left out unless it's named, and starts with spin were tried in r²SCAN+rVV10. Each layer's type of structure is assumed, and it may never have been made in that form. The stacking is chosen, and keeps its threefold symmetry. It needn't be the lowest. The FFT grids are set by hand, so that compared runs share them, and VASP warns wherever one is under its accurate size.", "definitions": "A stacking's letters are its planes' sites from the bottom, with capitals for the anions and a space between layers. Two layers are parallel if the sites run the same way from the first plane of each to its second. The binding energy is against the layers alone on the same lattice, per area of one interface, and a spacing is between the facing planes of atoms. The potential's step is the electrostatic potential in the vacuum above less that below, and so is positive where the dipole points up. An electron's vacuum level is that much higher below than above. The polarisation is the dipole per area, which is ε₀ times the step. The moved electrons are those that cross the middle of a gap as the layers are put together.", "known_errors": ["Against measurements, r²SCAN+rVV10's mean absolute error, as a share of their mean, is 16% for the steps of BN's and four dichalcogenides' parallel stacks of 2 to 6 layers (chiefly Wang et al., arXiv:2108.07659, and Cao et al., arXiv:2407.20303; 14 values, mostly too low; 18% in changes between like cases, with 13 of 16 the right way; mark met); 0.3% for hexagonal layers' lattice constants, against their bulk crystals' (11 values, mostly too high; 2.2% in changes between like cases, with 53 of 53 the right way; mark met); 1.6% for the distances between layers' middles, against their bulk crystals' (13 values, mostly too high; 3.4% in changes between like cases, with 67 of 67 the right way; mark met). The marks are our own, and were set beforehand.", "r²SCAN+rVV10's steps are 10% off measured ones in bilayers and 20% in thicker stacks, for BN and dichalcogenides. It puts MoS₂'s above those of WS₂, MoSe₂ and WSe₂, where the one study of all four puts it lowest.", "The LDA has no long-range dispersion. Its binding energies in an early sample of bilayers differ from r²SCAN+rVV10's by 34% (144 cases, mostly below, and 50% at worst).", "Band edges and gaps weren't checked against measurements. These methods' gaps, HSE06's included, are usually under a free layer's quasiparticle gap."], "layers": [{"layer": "WS₂", "structure": "trigonal prismatic (H)", "r²SCAN+rVV10": {"own_lattice_constant_A": 3.173, "strain_percent": 0.0, "size_of_its_own_step_V": 0.0}}], "each_layer_against_the_one_below": ["parallel", "parallel", "parallel", "antiparallel"], "lattice_constant_A": {"r²SCAN+rVV10": 3.173, "rev-vdW-DF2": 3.17, "optB86b-vdW": 3.168, "LDA": 3.131}, "binding_energy_meV_per_A2": {"r²SCAN+rVV10": 22.42, "LDA": 12.25}, "spacings_from_the_bottom_A": {"r²SCAN+rVV10": [3.128, 3.118, 3.117, 3.135], "rev-vdW-DF2": [3.051, 3.05, 3.05, 3.056], "optB86b-vdW": [3.066, 3.065, 3.065, 3.074], "LDA": [2.936, 2.94, 2.94, 2.948]}, "potential's_step_mV": {"r²SCAN+rVV10": -164.7, "rev-vdW-DF2": -183.4, "optB86b-vdW": -173.0, "LDA": -237.6, "HSE06-D3(BJ)": -148.0}, "methods_agree_on_its_sign": "yes", "polarisation_pC_per_m": {"r²SCAN+rVV10": -1.458, "rev-vdW-DF2": -1.624, "optB86b-vdW": -1.532, "LDA": -2.104, "HSE06-D3(BJ)": -1.31}, "rise_of_the_mean_potential_at_the_atoms_from_each_layer_to_the_next_mV": {"r²SCAN+rVV10": [-46.6, -55.0, -55.8, -7.5], "rev-vdW-DF2": [-52.3, -61.1, -61.3, -8.9], "rev-vdW-DF2 with spin–orbit coupling": [-51.7, -60.7, -61.0, -9.1], "optB86b-vdW": [-49.6, -57.7, -57.9, -8.0], "LDA": [-66.7, -79.0, -79.1, -13.0], "HSE06": [-41.9, -49.5, -50.1, -6.8]}, "electrons_moved_up_across_each_gap_1e12_per_cm2": {"r²SCAN+rVV10": [1.65, 1.7, 1.7, 0.05]}, "gap_eV": {"r²SCAN+rVV10": 1.213, "rev-vdW-DF2": 1.047, "rev-vdW-DF2 with spin–orbit coupling": 0.918, "optB86b-vdW": 1.081, "LDA": 0.91, "HSE06": 1.618}, "valence_and_conduction_edges_against_the_vacuum_above_eV": {"r²SCAN+rVV10": [-5.366, -4.153], "rev-vdW-DF2": [-5.407, -4.36], "rev-vdW-DF2 with spin–orbit coupling": [-5.401, -4.484], "optB86b-vdW": [-5.374, -4.294], "LDA": [-5.338, -4.428], "HSE06": [-5.566, -3.948]}, "their_places": {"r²SCAN+rVV10": ["Γ, with 2%, 13%, 35%, 40% and 11% on the layers from the bottom", "K, with 100%, 0%, 0%, 0% and 0% on the layers from the bottom"], "rev-vdW-DF2 with spin–orbit coupling": ["Γ, with 1%, 11%, 34%, 42% and 12% on the layers from the bottom", "0.53 of the way from Γ to K, with 33%, 39%, 20%, 6% and 1% on the layers from the bottom"], "HSE06": ["Γ, with 2%, 14%, 36%, 38% and 10% on the layers from the bottom", "K, with 100%, 0%, 0%, 0% and 0% on the layers from the bottom"]}, "r²SCAN+rVV10_structure": {"cell_A": [[2.7482, -1.5867, 0.0], [2.7482, 1.5867, 0.0], [0.0, 0.0, 43.0]], "fractional_positions": {"S": "0.0000 0.0000 0.1728; 0.0000 0.0000 0.2456; 0.3333 0.3333 0.3183; 0.3333 0.3333 0.3911; 0.6667 0.6667 0.4636; 0.6667 0.6667 0.5364; 0.0000 0.0000 0.6089; 0.0000 0.0000 0.6816; 0.3333 0.3333 0.7546; 0.3333 0.3333 0.8273", "W": "0.3333 0.3333 0.2092; 0.6667 0.6667 0.3547; 0.0000 0.0000 0.5000; 0.3333 0.3333 0.6452; 0.0000 0.0000 0.7910"}}, "run_times": ["r²SCAN+rVV10 relaxation in VASP, 3 runs (3 atoms): 62 to 98 s each on 8 vCPUs (AMD EPYC).", "r²SCAN+rVV10 relaxation in VASP (15 atoms): 793 s on 16 vCPUs (AMD EPYC).", "r²SCAN+rVV10 single point and bands in VASP (15 atoms): 597 s on 32 vCPUs (AMD EPYC).", "rev-vdW-DF2 relaxation in VASP, 3 runs (3 to 15 atoms): 80 to 342 s each on 8 vCPUs (AMD EPYC).", "rev-vdW-DF2 single point and bands in VASP (15 atoms): 290 s on 16 vCPUs (AMD EPYC).", "rev-vdW-DF2 single point and bands with spin–orbit coupling in VASP (15 atoms): 882 s on 32 vCPUs (AMD EPYC).", "optB86b-vdW relaxation in VASP, 3 runs (3 to 15 atoms): 68 to 492 s each on 8 vCPUs (AMD EPYC, Intel Xeon).", "optB86b-vdW single point and bands in VASP (15 atoms): 287 s on 16 vCPUs (AMD EPYC).", "LDA relaxation in VASP, 3 runs (3 to 15 atoms): 35 to 532 s each on 8 vCPUs (AMD EPYC, Intel Xeon).", "LDA single point and bands in VASP (15 atoms): 247 s on 16 vCPUs (AMD EPYC).", "r²SCAN+rVV10 single points with spin in VASP (15 atoms): 806 s on 16 vCPUs (AMD EPYC).", "r²SCAN+rVV10 single points of the layers, together and alone, in VASP (15 atoms): 367 s on 16 vCPUs (AMD EPYC).", "HSE06-D3(BJ) single point in VASP (15 atoms): 1,143 s on 32 vCPUs (AMD EPYC)."]}